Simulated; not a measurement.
{"formula": "Y5Te6", "space_group": "C2/m", "property": "electric field gradients and quadrupole couplings", "method": {"name": "r²SCAN+rVV10", "program": "dft", "known_error": "In our tests on 74 crystals, 83 quadrupole couplings of various elements lay typically 10% from the measured ones, and within 25% four times in five, though small ones can be far off."}, "notes": ["The gradients are for atoms at rest. Vzz is the tensor's principal value of largest size. A site's number counts its element's sites in the structure's order.", "Spin–orbit coupling is left out, which can move the gradients at and beside Te. In our tests it moved some heavy elements' by next to nothing, and Bi's in Bi₂Se₃ by over half."], "caution": "Some of these results are doubtful; see the notes after them.", "structure": {"cell": {"a": 7.476, "b": 12.916, "c": 7.481, "beta": 109.54}, "sites": [["Y", "2a", 0, 0, 0], ["Y", "4g", 0, 0.3312, 0], ["Y", "4h", 0, 0.1643, 0.5], ["Te", "4i", 0.2582, 0, 0.7452], ["Te", "8j", 0.2423, 0.338, 0.7432]], "relaxed_in": "r²SCAN+rVV10", "starting_structure": "a calculated one from the Alexandria database"}, "values": {"sites": {"Y1": {"Vzz_1e21_V_per_m2": 1.33, "asymmetry": 0.71}, "Y2": {"Vzz_1e21_V_per_m2": 1.0, "asymmetry": 0.11}, "Y3": {"Vzz_1e21_V_per_m2": 0.82, "asymmetry": 0.44}, "Te1": {"Vzz_1e21_V_per_m2": -1.58, "asymmetry": 0.28, "Vzz_axis": "towards a neighbouring Y"}, "Te2": {"Vzz_1e21_V_per_m2": -2.97, "asymmetry": 0.12, "Vzz_axis": "towards a neighbouring Y"}}}, "ground_state": {"method": "r²SCAN+rVV10", "program": "dft", "energy_above_hull_meV_per_atom": 0, "magnetic_order": "none"}, "notes_on_the_results": {"notes": ["By Löwdin's projections, Te1's p orbital along the axis of Vzz holds 1.55 electrons, and the two across it 1.52 each on average; Te2's p orbital along the axis of Vzz holds 1.56 electrons, and the two across it 1.53 each on average. These counts move charge from anions to cations, so they compare only between sites with like neighbours, and to about 0.03 electron. In our tests an imbalance of under 0.2 electron followed the gradient poorly.", "At Y1, Y2 and Y3, a coarser mesh of k-points may change the gradient by up to a quarter, or by 0.04 × 10²¹ V/m² where it is small."]}, "run_times": {"this_property": ["r²SCAN+rVV10 single point with electric field gradients, 2 runs (11 atoms): 15 s (256 k-points) and 26 s (576 k-points) on 16 vCPUs (AMD EPYC).", "r²SCAN+rVV10 single point (11 atoms, 256 k-points): 23 s on 16 vCPUs (AMD EPYC).", "Together these used 17 vCPU-minutes."]}}